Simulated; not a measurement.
{"formula": "Y2CTe", "space_group": "R-3m", "property": "band gap", "method": {"name": "HSE06, without phonons or spin–orbit coupling, but for the values that name the coupling", "program": "dft", "known_error": "In our tests HSE06 closed several narrow gaps, of up to 0.3 eV, and an optical one of 0.75 eV. A zero can also be false where the real crystal has a lower symmetry."}, "notes": ["The calculation keeps the crystal's symmetry, so it could miss a gap that needs orbitals or charges to order, or atoms to pair."], "caution": "The crystal's structure or ground state is in some doubt; see the notes after the results.", "values": {"band_gap_eV": 0.0, "band_gap_with_spin_orbit_eV": 0.0}, "structure": {"cell": {"a": 3.854, "c": 20.909}, "sites": [["Y", "6c", 0, 0, 0.2706], ["C", "3a", 0, 0, 0], ["Te", "3b", 0, 0, 0.5]], "relaxed_in": "r²SCAN", "starting_structure": "a calculated one from the Alexandria database"}, "ground_state": {"method": "r²SCAN", "program": "dft", "energy_above_hull_meV_per_atom": 6, "band_gap_eV": 0.0, "band_gap_with_spin_orbit_eV": 0.0, "magnetic_order": "none"}, "notes_on_the_results": {"notes": ["The valence and conduction bands overlap, by at least 0.30 eV.", "When HSE06 is made self-consistent with spin–orbit coupling, any gap is still under 0.05 eV.", "The remaining notes are on the crystal's structure and ground state.", "The crystal lies 6 meV per atom above another structure of this formula, one from OQMD in space group P6_3/mmc."]}, "run_times": {"this_property": ["HSE06 single point with band energies (4 atoms, 196 k-points, bands at 1 k-point): 11 s on 16 vCPUs (AMD EPYC).", "HSE06+SOC single point with band energies (4 atoms, 196 k-points, bands at 1 k-point): 45 s on 16 vCPUs (AMD EPYC).", "Together these used 15 vCPU-minutes."]}}